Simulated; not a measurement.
{"molecule": "RuBr2(CO)", "what": "The cross section and rate for the ionisation of dibromo(carbonyl)ruthenium by electrons, with its polarisability, in the gas", "formula": "CBr2ORu", "ligands": {"CO": "carbonyl"}, "about": "Each species is calculated as one molecule in vacuum, in its lowest form found. Molecules are chosen to fill series, and some have never been made.", "series": ["The ions of MBr2(CO), in the gas", "The ions of Ru(CO)X2, in the gas", "The ions of RuBrₙ(CO), in the gas", "The ions of RuBr2(CO)ₙ, in the gas"], "method": {"structure": "The lowest form found of the neutral, a triplet, from starts that the learned potential OrbMol-v2 proposed. It was relaxed in ωB97X-D3(BJ), in PySCF.", "cross_section": "The binary-encounter-Bethe (BEB) model of Kim and Rudd (Phys. Rev. A 50, 3954), a formula with no fitted constant, on the binding and kinetic energies of Hartree–Fock orbitals from PySCF 2.15.1. Those are in def2-TZVP. The level with the largest share (89%) of the orbital that ωB97X-D3(BJ)'s ion lacks is moved to ωB97M-V's vertical ionisation energy, as is any that lies above that, and the others keep Hartree–Fock's energies, which are often too deep. The rates depend strongly on those levels, so they're rougher than the peak. It's the total over all the ions that a collision gives, but leaves out excitation followed by autoionisation. Orbitals of like energies are listed together. Atoms beyond Ne have that basis uncontracted, and SBKJC core potentials, after Huo and Kim (Chem. Phys. Lett. 319, 576). Ionisation from those cores is left out.", "on_G₀W₀'s_levels": "The same sum, on ωB97X-D3(BJ)'s orbitals in that basis, with their binding energies from PySCF's G₀W₀ (density-fitted, by analytic continuation), and with no level moved. Each estimates a band of the photoelectron spectrum, without spin–orbit coupling, though beyond about 20 eV a real band often breaks up into satellites. Levels that DFT puts deeper than 40 eV only keep DFT's energies, and are marked so. A level's make-up is Löwdin's, in the free atoms' orbitals. Each spin has levels of its own, which only roughly stand for the ion's multiplets.", "dipole_and_polarisability": "ωB97M-V without its VV10 term, in PySCF, with all electrons in x2c-TZVPPall and diffuse functions. The polarisability is the electronic part alone, from the dipole in small static fields."}, "checks_against_measurements": ["On 1 measured peak cross section of a transition metal's compound, BEB on Hartree–Fock's levels is off by 0.30 Å² (2.0%), but that is too few to judge. BEB on G₀W₀'s levels is off by 9.7%.", "The rates, and the cross sections away from the peak, aren't checked.", "On 23 measured first photoelectron bands of transition metals' compounds (mostly closed shells), G₀W₀ is off by a mean of 0.25 eV (2.6%) and at most 0.7 eV, which passes the limit of 5% that was set beforehand. Their deeper levels aren't checked.", "On 16 measured polarisabilities (of hydrides, halides, three metallocenes and OsO4), ωB97M-V is off by a mean of 0.31 Å³ (3.6%), which passes the limit of 6% that was set beforehand, as do its trends. It had no case like this one, so this counts as unchecked."], "vertical_ionisation_energy_eV": {"ωB97M-V": 9.33, "PBE0-D3(BJ)": 9.06, "r²SCAN-D4": 8.85, "B2GP-PLYP-D3(BJ)": 9.03, "CCSD(T)": 9.15}, "Hartree–Fock_orbitals_[binding_eV,kinetic_eV,electrons]": [[10.1, 33.6, 1, "moved to the ionisation energy"], [10.5, 27.4, 1], [10.7, 26.3, 1], [11.1, 17.3, 1], [11.5, 17.7, 4], [11.7, 21.3, 2], [13.0, 34.5, 1], [13.2, 66.0, 1], [13.8, 23.8, 1], [14.3, 51.3, 1], [14.6, 68.5, 1], [15.7, 58.2, 2], [16.5, 64.5, 1], [18.9, 52.1, 4], [19.6, 56.2, 2], [23.3, 68.7, 2], [27.5, 14.0, 4], [42.4, 77.9, 2], [60.0, 60.6, 2], [62.2, 59.4, 1], [64.7, 60.0, 2], [66.0, 59.9, 1], [88.6, 37.4, 1], [92.2, 37.2, 1], [311.3, 436.1, 2], [563.4, 794.5, 2]], "BEB_cross_section_Å²": {"10 eV": 0.0503, "12 eV": 0.587, "15 eV": 2.64, "20 eV": 5.91, "30 eV": 10.3, "50 eV": 13.8, "70 eV": 14.4, "100 eV": 14.0, "200 eV": 11.1, "500 eV": 6.56, "1000 eV": 3.99}, "its_peak": {"eV": 72, "Å²": 14.4}, "BEB_rate_coefficient_for_Maxwellian_electrons_m³_per_s": {"kT = 2 eV": {"value": 3.9e-16, "with_the_methods'_highest_and_lowest_ionisation_energies": [3.9e-16, 4.2e-16]}, "kT = 3 eV": {"value": 3.3e-15, "with_the_methods'_highest_and_lowest_ionisation_energies": [3.3e-15, 3.4e-15]}, "kT = 5 eV": {"value": 2.1e-14, "with_the_methods'_highest_and_lowest_ionisation_energies": [2.1e-14, 2.2e-14]}, "kT = 10 eV": {"value": 1.1e-13, "with_the_methods'_highest_and_lowest_ionisation_energies": [1.1e-13, 1.1e-13]}}, "on_G₀W₀'s_levels": {"G₀W₀_levels_[binding_eV,kinetic_eV,electrons,make-up]": [[9.2, 39.6, 1, "67% Br 4p, 29% Ru 4d"], [9.7, 35.9, 2, "77% Br 4p, 22% Ru 4d"], [10.5, 18.5, 1, "95% Br 4p"], [10.8, 64.3, 1, "84% Ru 4d"], [11.0, 18.3, 2, "96% Br 4p"], [11.0, 21.6, 2, "92% Br 4p"], [11.2, 22.9, 2, "84% Br 4p"], [11.2, 47.5, 1, "54% Ru 4d, 28% Br 4p"], [11.7, 65.9, 1, "85% Ru 4d"], [12.2, 44.7, 1, "54% Ru 4d, 34% Br 4p"], [12.8, 51.7, 2, "70% Ru 4d, 24% Br 4p"], [13.0, 27.2, 1, "68% Br 4p, 23% Ru 4d"], [13.5, 39.3, 1, "48% Br 4p, 47% Ru 4d"], [16.9, 52.2, 4, "59% O 2p, 32% C 2p"], [16.9, 59.7, 2, "33% O 2p, 20% Ru 4d"], [19.9, 67.2, 2, "39% O 2p, 26% C 2s"], [23.7, 14.3, 4, "93% Br 4s"], [35.7, 79.0, 2, "57% O 2s"], [54.5, 60.4, 3, "99% Ru 4p", "DFT's"], [56.2, 60.3, 3, "99% Ru 4p", "DFT's"], [78.9, 37.5, 2, "97% Ru 4s", "DFT's"], [284.2, 435.3, 2, "99% C 1s", "DFT's"], [526.1, 793.7, 2, "100% O 1s", "DFT's"]], "BEB_cross_section_Å²": {"10 eV": 0.105, "12 eV": 1.11, "15 eV": 3.73, "20 eV": 7.6, "30 eV": 12.7, "50 eV": 16.4, "70 eV": 17.0, "100 eV": 16.3, "200 eV": 12.8, "500 eV": 7.53, "1000 eV": 4.56}, "its_peak": {"eV": 70, "Å²": 17.0}, "BEB_rate_coefficient_for_Maxwellian_electrons_m³_per_s": {"kT = 2 eV": 5.9e-16, "kT = 3 eV": 4.6e-15, "kT = 5 eV": 2.8e-14, "kT = 10 eV": 1.3e-13}, "agreement": "Its first level, at 9.15 eV, is 2% below ωB97M-V's vertical ionisation energy without its spin–orbit shift. Its peak is 18% above that on Hartree–Fock's levels, and its rate at kT = 3 eV is 40% above theirs."}, "in_ωB97M-V": {"dipole_moment_D": 0.03, "mean_polarisability_Å³": 14.9}, "atoms_in_ωB97X-D3(BJ)_Å": "Ru 0.000 0.000 0.000; Br -0.037 -2.278 -0.688; Br -0.205 2.069 1.157; C 0.786 0.666 -1.493; O 1.278 1.085 -2.427", "run_times": ["ωB97X-D3(BJ) relaxations of a neutral species, with its vibrations, and its single points in four functionals and with spin–orbit coupling, and its ions at that structure, its Hartree–Fock orbitals and its dipole in small fields, in PySCF (5 atoms): 2,076 s on 8 vCPUs (AMD EPYC).", "ωB97X-D3(BJ) single points of a neutral and its cation, with the neutral's Hartree–Fock orbitals and G0W0 levels, in PySCF (5 atoms): 146 s on 4 vCPUs (Intel Xeon)."]}